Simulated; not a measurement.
{"material": "amorphous Ta₉₅Si₅ oxide", "nominal_atomic_percent": {"O": 71.22, "Si": 1.44, "Ta": 27.34}, "how_its_cells_were_made": "The learned potential PET-MAD-S 1.6 cooled 6 melts of about 100 atoms (starting temperature 4300 to 4500 K) at 94 to 99 K/ps, with its pressure corrected to DFT's, to 45% of their starting temperature, and then to 300 K in a few ps. VASP, in r²SCAN+rVV10 without spin, then relaxed each glass's atoms and volume at 0 K. Springs kept the hot anions from pairing. So fast a quench leaves more disorder than a real glass has, and the composition may really crystallise or unmix.", "cell": "Number 4 of 6. One cell's values scatter about the glass's.", "atoms_in_the_cell": {"O": 69, "Si": 2, "Ta": 26}, "structure": {"method": "A learned potential's quench, last relaxed in r²SCAN+rVV10 by our DFT code.", "cubic_cell_side_angstrom": 11.132, "positions_angstrom": {"O": [[5.86, 4.42, 11.05], [8.12, 4.28, 9.25], [6.31, 6.27, 9.07], [8.22, 6.87, 5.31], [2.41, 6.29, 6.49], [7.7, 1.45, 9.06], [10.27, 7.1, 0.86], [7.92, 4.18, 4.58], [7.97, 8.33, 2.13], [1.62, 11.1, 4.42], [4.0, 0.07, 9.51], [1.81, 6.5, 9.21], [2.04, 0.18, 0.35], [0.8, 4.97, 1.96], [2.02, 1.05, 7.88], [5.69, 9.26, 6.38], [3.41, 8.07, 5.01], [9.31, 4.86, 6.87], [6.36, 10.15, 9.02], [9.5, 8.8, 6.57], [5.51, 5.6, 5.05], [5.81, 9.27, 0.18], [4.68, 8.31, 8.84], [4.0, 4.88, 9.18], [3.19, 3.55, 7.12], [0.72, 4.48, 8.04], [3.39, 5.73, 3.45], [10.16, 2.67, 8.49], [5.98, 3.74, 7.27], [4.23, 2.34, 0.91], [7.49, 8.13, 7.78], [10.52, 3.79, 4.68], [2.93, 9.79, 7.21], [6.27, 8.16, 4.17], [0.38, 0.36, 9.74], [1.63, 2.49, 3.81], [5.14, 2.83, 4.95], [5.25, 0.8, 7.46], [3.3, 5.05, 0.84], [8.25, 8.3, 10.1], [5.19, 2.65, 9.46], [1.34, 7.4, 3.34], [3.8, 0.99, 3.09], [3.19, 1.25, 5.66], [0.21, 1.14, 2.03], [8.09, 10.22, 5.21], [9.95, 0.91, 4.35], [9.4, 10.16, 0.88], [10.69, 5.09, 10.58], [10.09, 6.65, 8.7], [5.98, 10.58, 2.54], [1.74, 7.26, 0.54], [9.67, 1.3, 11.08], [11.06, 6.47, 5.47], [2.37, 2.78, 10.12], [6.22, 0.85, 0.28], [9.88, 3.3, 2.13], [9.65, 5.91, 3.09], [6.08, 5.29, 2.46], [0.5, 9.46, 1.5], [6.39, 2.55, 2.74], [0.83, 9.16, 5.8], [8.17, 5.11, 0.85], [10.18, 9.15, 3.75], [9.29, 10.42, 8.67], [4.54, 7.82, 2.33], [10.99, 0.14, 6.64], [6.3, 6.97, 0.44], [11.02, 8.69, 9.71]], "Si": [[6.61, 5.47, 0.94], [2.6, 1.23, 4.1]], "Ta": [[4.65, 7.05, 4.11], [2.42, 5.17, 7.95], [4.72, 9.86, 7.82], [9.95, 4.59, 8.57], [9.52, 5.46, 5.0], [5.37, 1.23, 2.01], [0.07, 11.11, 0.64], [4.62, 2.46, 6.69], [6.02, 0.86, 9.58], [1.73, 11.02, 6.4], [9.61, 1.08, 9.29], [10.01, 10.28, 5.24], [1.5, 7.52, 5.2], [0.38, 6.98, 10.32], [6.17, 8.8, 1.96], [9.36, 8.54, 8.55], [3.88, 3.74, 10.84], [7.46, 8.52, 5.85], [10.85, 2.34, 3.52], [9.9, 8.7, 1.9], [6.38, 8.11, 9.85], [2.3, 0.92, 9.79], [9.97, 5.04, 1.42], [6.28, 4.44, 9.0], [6.23, 4.15, 4.03], [2.16, 6.16, 2.02]]}}, "density": {"method": "The volume that VASP's r²SCAN+rVV10 gave after the learned potential's quench.", "known_error": "It was 4% from the measured density (root mean square) in 45 oxide glasses and dense films.", "g_per_cm3": 7.06}, "thermal_conductivity": {"method": "Calculated by the harmonic theory of Allen and Feldman, in r²SCAN+rVV10 without spin, by our plane-wave PAW DFT code. That relaxed the cell's atoms again at its volume, to 0.003 eV/Å, and found its force constants by perturbation theory, at 500 eV and Γ. They were interpolated to 4×4×4 wavevectors, with the long-ranged forces of the Born charges. A mode's diffusivity sums its couplings to the others by the heat flux, and we gave that sum's delta function a Gaussian's standard deviation of 1.2 meV, which is four spacings of the lower half of the modes. The modes have Bose–Einstein statistics, and the structure is frozen at every temperature. Anharmonicity, the long free paths of sound waves, any electrons' heat and a film's interfaces are left out.", "known_error": "It usually reads low, and it failed its check on films. For about 55 bulk oxide glasses at room temperature, it gave a median 0.8 of the measured value, and 0.65 to 1.1 for eight in ten. About a quarter of those were measured as diffusivities, which we multiplied by our own heat capacities. For 19 oxide and nitride films the median was 0.8 too, but that range was 0.5 to 1.6, and it predicted the changes between one laboratory's films no better than assuming none. In–Zn and In–Ga–Zn oxides read 0.45 to 0.75, and no oxide of Hf or Zr could be checked. Other temperatures are nearly unchecked, and the cold values can be much lower still, as Si₃N₄'s was at 100 K.", "at_300_k_w_per_m_k": 0.62, "along_x_y_and_z_at_300_k_w_per_m_k": [0.62, 0.603, 0.637], "by_temperature_w_per_m_k": {"100 K": 0.33, "150 K": 0.438, "200 K": 0.516, "250 K": 0.575, "300 K": 0.62, "400 K": 0.68, "500 K": 0.717, "600 K": 0.74}}, "dielectric_response": {"method": "Perturbation theory in r²SCAN+rVV10 by our DFT code, on a shifted 2×2×2 mesh, with the ions' part from the harmonic modes at Γ. One soft mode can dominate that part in a cell.", "known_error": "These weren't themselves checked against measurements. In 356 oxide cells both constants were a median 2% above those of a method in VASP, whose static constant erred by about 25% against measured oxides. That one was 1.6 to 1.8 times too high for five of nine films with much La or Zr, and only 0.4 to 0.6 of the four highest measured constants, those of Nb₂O₅, SrTa₂O₆, LaLuO₃ and a bismuth borate.", "electronic_dielectric_constant": 4.09, "static_dielectric_constant": 18.2, "mean_born_charges_e": {"O": -2.45, "Si": 3.89, "Ta": 6.21}}, "run_times": ["r²SCAN+rVV10 relaxation, perturbation theory with a field and Allen–Feldman sums in our DFT code (97 atoms): 629 s on 16 vCPUs (AMD EPYC)."]}